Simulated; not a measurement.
{"formula": "V4Mo2Cr3", "space_group": "P-3m1", "property": "electric field gradients and quadrupole couplings", "method": {"name": "r²SCAN", "program": "dft", "known_error": "In our tests on 74 crystals, none a known magnet or with a U, 83 quadrupole couplings lay typically 10% from the measured ones, but small ones can be far off, and in four salts with nearly degenerate d orbitals Fe's Mössbauer splittings were mostly 1.6 to 3 times too large."}, "notes": ["The gradients are for atoms at rest. Vzz is the tensor's principal value of largest size. A coupling is the size of eQVzz/h, for the isotope's tabulated quadrupole moment Q (Stone, IAEA, INDC(NDS)-0833, 2021). A site's number counts its element's sites in the structure's order.", "The remaining notes are on the crystal's structure and ground state.", "r²SCAN puts the magnetic metals Cr, Fe and Co too low in energy beside many of their compounds, so one that has been made can seem unstable, most of all where that element is among its competing phases.", "r²SCAN can give a metal moments that are too large, or that the real one lacks, and can choose the wrong order."], "caution": "Some of these results are doubtful; see the notes after them.", "structure": {"cell": {"a": 4.196, "c": 7.944}, "sites": [["V", "2c", 0, 0, 0.3321], ["V", "2d", "1/3", "2/3", 0.1096], ["Mo", "2d", "1/3", "2/3", 0.777], ["Cr", "1a", 0, 0, 0], ["Cr", "2d", "1/3", "2/3", 0.4491]], "relaxed_in": "r²SCAN", "starting_structure": "a calculated one from the Alexandria database"}, "values": {"sites": {"V1": {"Vzz_1e21_V_per_m2": 0.19, "asymmetry": 0.0, "Vzz_axis": "along c (along its bonds to Cr and V)", "isotope": "51V", "quadrupole_coupling_size_MHz": 0.241, "highest_NQR_line_MHz": 0.052}, "V2": {"Vzz_1e21_V_per_m2": 0.33, "asymmetry": 0.0, "Vzz_axis": "along c (along its bonds to Cr and Mo)", "isotope": "51V", "quadrupole_coupling_size_MHz": 0.419, "highest_NQR_line_MHz": 0.09}, "Mo": {"Vzz_1e21_V_per_m2": -3.57, "asymmetry": 0.0, "isotope": "95Mo", "quadrupole_coupling_size_MHz": 1.9, "highest_NQR_line_MHz": 0.57}, "Cr1": {"Vzz_1e21_V_per_m2": -0.04}, "Cr2": {"Vzz_1e21_V_per_m2": -0.34, "asymmetry": 0.0, "isotope": "53Cr", "quadrupole_coupling_size_MHz": 1.25, "highest_NQR_line_MHz": 0.624}}}, "ground_state": {"method": "r²SCAN", "program": "dft", "energy_above_hull_meV_per_atom": 65, "magnetic_order": "ferrimagnetic"}, "notes_on_the_results": {"notes": ["By Löwdin's projections, V1's d orbitals hold 3.94 electrons, and dxy + dx²−y² − (dxz + dyz)/2 − dz² is +0.02, with z along the axis of Vzz; V2's d orbitals hold 3.92 electrons, and dxy + dx²−y² − (dxz + dyz)/2 − dz² is +0.07, with z along the axis of Vzz. These counts move charge from anions to cations, so they compare only between sites with like neighbours, and to about 0.03 electron. A positive imbalance makes Vzz more positive, but uneven p orbitals, which aren't counted, often outweigh it.", "At Mo, Cr1 and Cr2, a coarser mesh of k-points may change the gradient by up to a quarter, or by 0.04 × 10²¹ V/m² where it is small.", "At Cr1 the asymmetry comes out as 0.00, and 53Cr's coupling and highest NQR line as 0.144 and 0.072 MHz. Only Vzz is given as a value, and it shows only that the gradient is near zero, since in a metal so small a one may be mostly the k-mesh's noise.", "The gradients are those of the magnetic state, whose order, uneven filling of the orbitals or slight distortion can give a site a gradient or an asymmetry that the structure's symmetry forbids. Where it makes a site's atoms differ, the largest is given. Vzz runs from −0.133 to +0.192 at V1, from −0.09 to +0.33 at V2, from −3.57 to −2.08 at Mo and from −0.34 to +0.08 at Cr2. An NQR line leaves out the hyperfine field of that order, which would split it."]}, "run_times": {"this_property": ["r²SCAN single point with electric field gradients, 2 runs (9 atoms, spin-polarised): 1.8 min (1,800 k-points) and 4.0 min (4,400 k-points) on 16 vCPUs (AMD EPYC).", "r²SCAN single point (9 atoms, 1,176 k-points, spin-polarised): 80 s on 16 vCPUs (AMD EPYC).", "Together these used 1.9 vCPU-hours."]}}